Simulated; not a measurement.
{"formula": "Ba3B6O11(OH)2", "space_group": "Pc", "property": "Bader charges", "method": {"name": "r²SCAN, with Bader's analysis of the density", "program": "our DFT code", "known_error": "In our tests on over 100 crystals, our DFT code's and VASP's mean charges of an element differed by 0.01 e in the median, and by about 0.3 e at most, in perchlorates, where our DFT code's match a calculation with all the electrons."}, "notes": ["Sites are numbered by element in the order of the structure's list, and are given only where an element's atoms differ by 0.05 e or more.", "A Bader charge is not an oxidation state: in a salt it's usually smaller, and in an alloy it also counts how the atoms share the space.", "Our own script averages the atoms' charges, and gives any maximum of the density on a bond between two like atoms of a non-metal or metalloid to those atoms.", "The remaining notes are on the crystal's structure and ground state.", "The gap in r²SCAN is typically 20 to 30% too narrow, by our tests."], "values": {"mean_charges_e": {"Ba": 1.67, "H": 0.61, "B": 2.43, "O": -1.6}, "charges_of_unlike_sites_e": {"O1": -1.64, "O2": -1.63, "O3": -1.6, "O4": -1.63, "O5": -1.64, "O6": -1.63, "O7": -1.59, "O8": -1.64, "O9": -1.46, "O10": -1.64, "O11": -1.62, "O12": -1.45, "O13": -1.63}, "mean_basin_volumes_Å3": {"Ba": 24.5, "H": 1.6, "B": 1.3, "O": 14.8}}, "structure": {"cell": {"a": 6.97, "b": 7.031, "c": 11.327, "beta": 90.2}, "sites": [["Ba", "2a", 0, 0.1451, 0], ["Ba", "2a", 0.2991, 0.2489, 0.673], ["Ba", "2a", 0.6217, 0.2318, 0.2899], ["H", "2a", 0.6217, 0.0653, 0.5855], ["H", "2a", 0.8641, 0.3762, 0.8223], ["B", "2a", 0.1699, 0.2573, 0.2894], ["B", "2a", 0.3118, 0.4958, 0.9304], ["B", "2a", 0.4893, 0.185, 0.9715], ["B", "2a", 0.6519, 0.4942, 0.0293], ["B", "2a", 0.8049, 0.2598, 0.6633], ["B", "2a", 0.9773, 0.3542, 0.4713], ["O", "2a", 0.0181, 0.2283, 0.3667], ["O", "2a", 0.1398, 0.4782, 0.5], ["O", "2a", 0.2106, 0.1375, 0.2011], ["O", "2a", 0.2852, 0.4189, 0.3098], ["O", "2a", 0.346, 0.2884, 0.9129], ["O", "2a", 0.4758, 0.4167, 0.4868], ["O", "2a", 0.494, 0.0041, 0.4645], ["O", "2a", 0.6261, 0.2838, 0.0374], ["O", "2a", 0.6713, 0.0932, 0.6664], ["O", "2a", 0.702, 0.4391, 0.6474], ["O", "2a", 0.8082, 0.4692, 0.4442], ["O", "2a", 0.9079, 0.2651, 0.7778], ["O", "2a", 0.9426, 0.2223, 0.5685]], "relaxed_in": "r²SCAN", "starting_structure": "a measured one from the Crystallography Open Database"}, "ground_state": {"method": "r²SCAN", "program": "our DFT code", "energy_above_hull_meV_per_atom": 0, "magnetic_order": "none"}, "run_times": {"this_property": ["Our DFT code, r²SCAN single point with Bader charges (48 atoms, 72 k-points): 76 s on 16 vCPUs (AMD EPYC)."]}}